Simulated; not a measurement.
{"formula": "BaPd3Bi2", "space_group": "C2/m", "property": "Bader charges", "method": {"name": "r²SCAN, with Bader's analysis of the density", "program": "our DFT code", "known_error": "In our tests on over 100 crystals, our DFT code's and VASP's mean charges of an element differed by 0.01 e in the median, and by about 0.3 e at most, in perchlorates, where our DFT code's match a calculation with all the electrons."}, "notes": ["Sites are numbered by element in the order of the structure's list, and are given only where an element's atoms differ by 0.05 e or more.", "A Bader charge is not an oxidation state: in a salt it's usually smaller, and in an alloy it also counts how the atoms share the space.", "Our own script averages the atoms' charges, and gives any maximum of the density on a bond between two like atoms of a non-metal or metalloid to those atoms.", "Electrons between the atoms, as in an electride, count as an atom's unless the density has a maximum there.", "The values leave out spin–orbit coupling."], "values": {"mean_charges_e": {"Ba": 1.3, "Pd": -0.46, "Bi": 0.05}, "charges_of_unlike_sites_e": {"Pd1": -0.41, "Pd2": -0.39, "Pd3": -0.44, "Pd4": -0.62, "Pd5": -0.43, "Bi1": 0.07, "Bi2": 0.19, "Bi3": -0.11}, "mean_basin_volumes_Å3": {"Ba": 26.6, "Pd": 21.8, "Bi": 26.8}}, "structure": {"cell": {"a": 17.974, "b": 4.603, "c": 10.982, "beta": 106.27}, "sites": [["Ba", "2a", 0, 0, 0], ["Ba", "4i", 0.157, 0, 0.705], ["Pd", "2d", 0, 0.5, 0.5], ["Pd", "4i", 0.0484, 0, 0.3706], ["Pd", "4i", 0.201, 0, 0.3518], ["Pd", "4i", 0.346, 0, 0.0478], ["Pd", "4i", 0.3639, 0, 0.8032], ["Bi", "4i", 0.203, 0, 0.0989], ["Bi", "4i", 0.3449, 0, 0.5434], ["Bi", "4i", 0.4848, 0, 0.2396]], "relaxed_in": "r²SCAN", "starting_structure": "a calculated one from the Alexandria database"}, "ground_state": {"method": "r²SCAN", "program": "our DFT code", "energy_above_hull_meV_per_atom": 24, "magnetic_order": "none"}, "run_times": {"this_property": ["Our DFT code, r²SCAN single point with Bader charges (18 atoms, 240 k-points): 32 s on 16 vCPUs (AMD EPYC)."]}}